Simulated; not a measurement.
{"property": "core-level binding energies and their shifts (XPS)", "surface": "bare Co(0001)", "species": "PhSH (benzenethiol), adsorbed whole. Its S is bonded to 2 Co of the surface; 5 of its C are each bonded to 1 Co of the surface.", "structure_from": "r²SCAN+rVV10 in our DFT code relaxed it, after a search with a learned potential. It's the lowest structure found in which the adsorbate stays whole, but the search also met a lower product of a reaction. In that functional it lies at -2.21 eV from the clean slab and the free adsorbate.", "series": ["Core levels after adsorption of H2S and the thiols, RSH, on bare Co(0001), changing the group R", "Core levels after adsorption of substituted benzenes on bare Co(0001), changing the substituent", "Core levels after adsorption of PhSH on the close-packed faces of bare metals, changing the metal", "Core levels after adsorption of PhSH on the metals, nitrides and oxides that meet in selective deposition, changing the surface"], "slab": "The slab was cut from the bulk crystal, with 4 atomic layers. The lowest 2 are held at the bulk's places. Here its cell has 64 Co, S, 6 C and 6 H in all, on 0.84 nm², which makes 1.19 of the added species per nm².", "definition": "A binding energy is the energy that takes one electron out of that atom's core shell, with the other electrons relaxed and the nuclei held, as in the main line of an X-ray photoelectron spectrum (XPS). It counts from the Fermi level. For a shift from a gas, the clean face's work function is added. A shift is this line less the other, so that a positive one is a higher binding energy. Its initial-state part is the change in the depth of the shell's Kohn–Sham level without a hole, and its final-state part is the rest, which is negative where the hole is better screened. Satellites, multiplets and vibrations are left out.", "method": "Plane-wave PAW DFT in VASP 6.6.1, in r²SCAN, RPBE and PBEsol, all on that one structure, with a cutoff of 450 eV, real-space projectors, Gaussian smearing of 0.15 eV, a shifted 3×3 mesh, and the Coulomb kernel cut off across the vacuum. The PAW files are Co, S_GW, C and H. Each energy is the difference of two self-consistent total energies, with and without the hole (ΔSCF). The hole is spherical and has no spin, and the rest of the core is frozen. The runs are spin-polarised, with a free moment. The electron goes to the Fermi level. Our own classical correction, for a charge and its mirror image with the calculated dipole, takes out the repulsion of the hole's periodic images. Charges are Bader's, from critic2, and count the hole's own. They're only a rough guide to a shift, since a hole makes its atom's basin swell, and the border between two atoms of one element moves easily. So a species' gain of Bader electrons overstates what the hole draws from the slab, most of all where its atom is bonded to the surface. A bond here is a distance within about 0.4 Å of the sum of two covalent radii.", "scale": "The calculation gives only differences, so each functional is made to match one measured line of each element, which no shift depends on: S 2p3/2 at 170.2 eV in H2S gas (as given by Jolly, 1980); C 1s at 290.84 eV in CH4 gas (as given by Wang and Chong, 2025); Co 2p3/2 at 778.06 eV from the Fermi level in CoTe₂ (as given by Shelke et al., 2025).", "known_errors": "Our lab check was on faces of metals, clean and with atoms or small molecules. r²SCAN missed 19 measured shifts of the substrate's own top atoms by 0.07 eV on average, or 20% of their mean size (RPBE by 0.06 eV and PBEsol by 0.06 eV), and by 0.1 at most, and had the right sign in 15 of the 15 of 0.2 eV or more. It missed 34 binding energies by 0.20 eV on average, or 0.05% (RPBE by 0.26 eV and PBEsol by 0.27 eV), and by 0.7 at most. In a change of those from one species or surface to another it missed by 0.29 eV, or 23% of the changes' mean size. That met our own marks. It had no case like this one, with such a species on this sort of substrate, so these values' errors may be larger. The scale of Co is set in a metallic crystal, and carries over to other materials less well. On such scales r²SCAN's binding energies of gases were off from measurements by -0.1 to +0.1 eV for Sn, -1.2 to -0.3 eV for Ti, -1.1 to -0.3 eV for Cr, +0.3 to +0.4 eV for Fe and +0.2 to +0.9 eV for Co (at most 0.3%), and no other element was tested. A distance between such a line and another element's has that error too, and shifts between like compounds should be surer. On the molecules by which we chose the PAW files, r²SCAN's shifts differed on average from those of all-electron PySCF, whose whole core relaxes, by 0.29 eV for S (6%; 6 molecules; 0.05 eV in the final-state part alone), 0.05 eV for C (1%; 10 molecules; 0.03 eV in the final-state part alone) and 0.04 eV for Co (5%; 2 molecules; 0.17 eV in the final-state part alone). In tests on Al, Cu or Ru, a line moved by 0.02 eV on average and 0.07 at most with the holes twice as far apart, at the same coverage (6 holes, in PBEsol); by 0.01 eV on average and 0.02 at most with a finer k-mesh (6 holes, in PBEsol); by 0.04 eV on average and 0.14 at most with a cutoff of 600 eV and exact projectors (6 holes, in r²SCAN). At the top of a tall species the holes' distance moved one by 0.11 eV. No thicker slab of a metal was tested. No shift of a surface species from a free molecule was checked against measurements, and such a one also has the error of the face's vacuum level. The lines are for this coverage, and include the field of the species in the other cells. In three PBEsol tests outside metals, a quarter of the coverage moved a line by 0.14 to 0.37 eV, or 14 to 27% of the species' change to the vacuum level. A line also depends on its structure: bonds 0.02 Å shorter moved one molecule's Hf 4f by 0.22 eV.", "substrate": {"about": "Its own lines are of a hole in a supercell of 36 atoms of the bulk crystal, at the slab's calculated lattice. The scales' crystals have lattices of their own, so even a pure metal's line can differ a little from the one that sets its scale.", "binding_energy_eV": {"Co 2p3/2": {"r²SCAN": 778.42, "RPBE": 778.29, "PBEsol": 778.35}}, "clean_face's_work_function_eV": {"r²SCAN": 5.01, "RPBE": 4.78, "PBEsol": 5.1}, "work_function_with_the_species_in_r²SCAN_eV": 3.44}, "lines": [{"line": "S 2p3/2", "atom": "S1", "which_is": "S in PhSH, bonded to H and C, and to 2 Co of the surface", "atoms_like_it_with_itself": 1, "bond_lengths_ang": {"H": [1.38], "C": [1.77], "surface Co": [2.23, 2.25]}, "height_over_the_clean_face's_outermost_heavy_atom_ang": 1.9, "binding_energy_eV": {"r²SCAN": 164.0, "RPBE": 163.94, "PBEsol": 163.94}, "shifts": [{"from": "free PhSH's S bonded to H and C", "eV": {"r²SCAN": -0.4, "RPBE": -0.63, "PBEsol": -0.39}, "initial-state_part_in_r²SCAN_eV": 2.66, "final-state_part_in_r²SCAN_eV": -3.06}], "in_r²SCAN": {"bader_charge_without_and_with_the_hole_e": [-0.07, -0.24], "species'_gain_of_bader_electrons_with_the_hole": 0.85, "correction_for_the_hole's_images_already_included_eV": 0.0}}, {"line": "C 1s", "atom": "C2", "which_is": "C in PhSH, bonded to H and 2 C, and to Co of the surface", "atoms_like_it_with_itself": 2, "bond_lengths_ang": {"H": [1.08], "C": [1.43, 1.44], "surface Co": [2.02]}, "height_over_the_clean_face's_outermost_heavy_atom_ang": 2.1, "binding_energy_eV": {"r²SCAN": 284.34, "RPBE": 284.37, "PBEsol": 284.44}, "shifts": [{"from": "free PhSH's C bonded to H and 2 C (the mean of 2 such atoms, at 290.37 eV in r²SCAN)", "eV": {"r²SCAN": -1.01, "RPBE": -1.1, "PBEsol": -0.88}, "initial-state_part_in_r²SCAN_eV": 1.88, "final-state_part_in_r²SCAN_eV": -2.89}], "in_r²SCAN": {"bader_charge_without_and_with_the_hole_e": [-0.1, -1.26], "species'_gain_of_bader_electrons_with_the_hole": 0.91, "correction_for_the_hole's_images_already_included_eV": 0.0}}, {"line": "C 1s", "atom": "C3", "which_is": "C in PhSH, bonded to H and 2 C, and to Co of the surface", "atoms_like_it_with_itself": 2, "bond_lengths_ang": {"H": [1.09], "C": [1.43, 1.44], "surface Co": [2.36]}, "height_over_the_clean_face's_outermost_heavy_atom_ang": 2.0, "binding_energy_eV": {"r²SCAN": 284.84, "RPBE": 284.79, "PBEsol": 284.88}, "shifts": [{"from": "free PhSH's C bonded to H and 2 C (the mean of 2 such atoms, at 290.26 eV in r²SCAN)", "eV": {"r²SCAN": -0.41, "RPBE": -0.59, "PBEsol": -0.36}, "initial-state_part_in_r²SCAN_eV": 2.4, "final-state_part_in_r²SCAN_eV": -2.81}], "in_r²SCAN": {"bader_charge_without_and_with_the_hole_e": [-0.23, -1.23], "species'_gain_of_bader_electrons_with_the_hole": 0.87, "correction_for_the_hole's_images_already_included_eV": 0.0}}, {"line": "C 1s", "atom": "C4", "which_is": "C in PhSH, bonded to 2 C and S, and to Co of the surface", "atoms_like_it_with_itself": 1, "bond_lengths_ang": {"C": [1.44, 1.44], "S": [1.77], "surface Co": [2.03]}, "height_over_the_clean_face's_outermost_heavy_atom_ang": 2.0, "binding_energy_eV": {"r²SCAN": 284.82, "RPBE": 284.83, "PBEsol": 284.96}, "shifts": [{"from": "free PhSH's C bonded to 2 C and S", "eV": {"r²SCAN": -1.31, "RPBE": -1.4, "PBEsol": -1.18}, "initial-state_part_in_r²SCAN_eV": 1.68, "final-state_part_in_r²SCAN_eV": -2.99}], "in_r²SCAN": {"bader_charge_without_and_with_the_hole_e": [-0.2, -1.27], "species'_gain_of_bader_electrons_with_the_hole": 0.96, "correction_for_the_hole's_images_already_included_eV": 0.0}}, {"line": "C 1s", "atom": "C5", "which_is": "C in PhSH, bonded to H and 2 C", "atoms_like_it_with_itself": 1, "bond_lengths_ang": {"H": [1.09], "C": [1.44, 1.44]}, "height_over_the_clean_face's_outermost_heavy_atom_ang": 2.1, "binding_energy_eV": {"r²SCAN": 284.69, "RPBE": 284.67, "PBEsol": 284.75}, "shifts": [{"from": "free PhSH's C bonded to H and 2 C (the one at 290.09 eV in r²SCAN, 1.39 and 1.39 Å from its heavy neighbours)", "eV": {"r²SCAN": -0.39, "RPBE": -0.54, "PBEsol": -0.31}, "initial-state_part_in_r²SCAN_eV": 2.45, "final-state_part_in_r²SCAN_eV": -2.84}], "in_r²SCAN": {"bader_charge_without_and_with_the_hole_e": [-0.23, -1.24], "species'_gain_of_bader_electrons_with_the_hole": 0.87, "correction_for_the_hole's_images_already_included_eV": 0.0}}, {"line": "Co 2p3/2", "atom": "Co6", "which_is": "surface Co bonded to 9 Co, and to 2 C of the species", "atoms_like_it_with_itself": 2, "bond_lengths_ang": {"Co": "2.42 to 2.58", "species C": [2.03, 2.37]}, "height_over_the_clean_face's_outermost_heavy_atom_ang": 0.1, "doubt": "The atom has a moment, so its measured line is split by the hole's spin, and this is only about the mean of those parts.", "binding_energy_eV": {"r²SCAN": 778.38, "RPBE": 778.19, "PBEsol": 778.23}, "shifts": [{"from": "the substrate's own line", "eV": {"r²SCAN": -0.04, "RPBE": -0.11, "PBEsol": -0.12}, "initial-state_part_in_r²SCAN_eV": -0.08, "final-state_part_in_r²SCAN_eV": 0.04}], "in_r²SCAN": {"bader_charge_without_and_with_the_hole_e": [0.12, 0.01], "moment_without_and_with_the_hole_muB": [1.62, 0.33], "correction_for_the_hole's_images_already_included_eV": 0.0}}, {"line": "Co 2p3/2", "atom": "Co7", "which_is": "surface Co bonded to 9 Co, and to C of the species", "atoms_like_it_with_itself": 1, "bond_lengths_ang": {"Co": "2.38 to 2.54", "species C": [2.03]}, "height_over_the_clean_face's_outermost_heavy_atom_ang": 0.0, "doubt": "The atom has a moment, so its measured line is split by the hole's spin, and this is only about the mean of those parts.", "binding_energy_eV": {"r²SCAN": 778.31, "RPBE": 778.16, "PBEsol": 778.2}, "shifts": [{"from": "the substrate's own line", "eV": {"r²SCAN": -0.11, "RPBE": -0.14, "PBEsol": -0.15}, "initial-state_part_in_r²SCAN_eV": -0.08, "final-state_part_in_r²SCAN_eV": -0.03}], "in_r²SCAN": {"bader_charge_without_and_with_the_hole_e": [0.15, 0.03], "moment_without_and_with_the_hole_muB": [1.63, 0.34], "correction_for_the_hole's_images_already_included_eV": 0.0}}, {"line": "Co 2p3/2", "atom": "Co8", "which_is": "surface Co bonded to 9 Co, and to S of the species", "atoms_like_it_with_itself": 2, "bond_lengths_ang": {"Co": "2.40 to 2.54", "species S": [2.23]}, "height_over_the_clean_face's_outermost_heavy_atom_ang": 0.1, "doubt": "The atom has a moment, so its measured line is split by the hole's spin, and this is only about the mean of those parts.", "binding_energy_eV": {"r²SCAN": 778.34, "RPBE": 778.18, "PBEsol": 778.22}, "shifts": [{"from": "the substrate's own line", "eV": {"r²SCAN": -0.08, "RPBE": -0.12, "PBEsol": -0.13}, "initial-state_part_in_r²SCAN_eV": -0.18, "final-state_part_in_r²SCAN_eV": 0.1}], "in_r²SCAN": {"bader_charge_without_and_with_the_hole_e": [0.04, -0.05], "moment_without_and_with_the_hole_muB": [1.7, 0.45], "correction_for_the_hole's_images_already_included_eV": 0.0}}], "agreement_of_the_functionals": {"shifts_whose_sign_they_agree_on": 6, "shifts_whose_sign_they_disagree_on": 0, "other_shifts_within_0.1_eV_of_zero_in_one_or_more": 2, "their_mean_span": "0.16 eV, or 35% of the shifts' mean size"}, "clean_face's_top_atoms'_binding_energies_in_r²SCAN_eV": ["Co bonded to 9 Co, 0.0 Å deep: 778.28", "Co bonded to 12 Co, 1.9 Å deep: 778.47"], "structure": {"about": "In Å, with z along the outward normal. The atoms with lines are numbered, and the rest of the species and the slab's nearest atoms follow.", "cell_ang": [[9.853, 0.0, 0.0], [-4.927, 8.533, 0.0], [0.0, 0.0, 20.0]], "atoms": ["S1 0.00 0.00 0.00", "C2 -4.01 -0.89 0.27", "C3 -2.77 -0.17 0.12", "C4 -1.52 -0.88 0.17", "C5 -3.99 -2.32 0.18", "Co6 -2.75 -3.09 -1.75", "Co7 -1.54 -0.90 -1.86", "Co8 -0.27 1.30 -1.80", "C -2.75 -3.04 0.27", "C -1.52 -2.32 0.12", "H 0.38 0.30 1.30", "H -2.76 0.90 0.34", "H -4.88 -0.38 0.66", "H -4.90 -2.85 0.44", "H -2.74 -4.05 0.67", "H -0.58 -2.84 0.35", "Co -4.04 -0.85 -1.75", "Co -2.76 1.28 -1.88", "Co -0.27 -3.05 -1.88", "Co 1.00 -0.90 -1.80", "Co -5.23 -3.03 -1.86", "Co -0.29 -0.17 -3.76", "Co -2.76 -0.18 -3.79", "Co -1.54 -2.31 -3.79", "Co 0.94 3.37 -1.92", "Co -1.51 -5.18 -1.92", "Co 0.93 1.96 -3.82", "Co -1.52 3.39 -1.90", "Co -1.51 1.96 -3.80", "Co -2.75 -4.42 -3.81", "Co 2.20 1.26 -1.91", "Co -3.96 -2.29 -3.76", "Co 3.40 -0.88 -1.93", "Co -0.30 -7.27 -1.92", "Co 0.93 -2.29 -3.80", "Co -0.29 4.10 -3.82", "Co -0.28 -4.43 -3.82", "Co 2.17 -0.18 -3.82", "Co 0.96 -5.15 -1.90", "Co 2.18 -3.03 -1.90"]}, "run_times": ["the ground state of a slab in VASP, in PBEsol and then RPBE and then r²SCAN (77 atoms): 3,845 s on 16 vCPUs (AMD EPYC).", "a core hole of a slab in VASP, in PBEsol and then RPBE and then r²SCAN, 8 runs (77 atoms): 3,772 to 8,410 s each on 16 vCPUs (AMD EPYC)."]}